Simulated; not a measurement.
{"formula": "Y2O3", "space_group": "P-3m1", "property": "dielectric response", "method": {"name": "r²SCAN perturbation theory, at 0 K", "program": "dft", "known_error": "In our tests against measurements, in r²SCAN, electronic permittivities of main-group and closed-shell compounds were typically 4% too high (65 crystals), and static ones under 20 were 4% off (85, mostly measured at room temperature)."}, "notes": ["The indices and the reflectance, at normal incidence, hold well below the gap and above the vibrations, and the polarisability is by Clausius and Mossotti's relation. A single permittivity is a mean over directions, and the single index and the reflectance follow from the mean electronic permittivity. The principal indices are listed lowest first, and the birefringence is their spread.", "Tensors have x along a and y in the plane of a and b, and a Born tensor is that of the atom at its site's listed position, with a row for each direction of the field. An element's sites are numbered in the structure's order.", "The listed frequencies are harmonic, at Γ and transverse, with each degenerate set given once. Stability away from Γ wasn't calculated.", "The remaining notes are on the crystal's structure and ground state.", "The gap in r²SCAN is typically 20 to 30% too narrow, by our tests."], "caution": "The crystal's structure or ground state is in some doubt; see the notes after the results.", "values": {"static_permittivity": 18.8, "electronic_permittivity": 4.11, "ionic_permittivity": 14.7, "refractive_index": 2.03, "principal_refractive_indices": [1.994, 2.044, 2.044], "birefringence": 0.05, "reflectance_below_the_gap": 0.115, "electronic_polarisability_Å3_per_formula_unit": 8.22, "static_permittivity_tensor": [[18.7, 0, 0], [0, 18.7, 0], [0, 0, 19.1]], "electronic_permittivity_tensor": [[4.18, 0, 0], [0, 4.18, 0], [0, 0, 3.98]], "born_charges_e": [{"site": "Y", "mean": 3.72, "tensor": [[3.84, 0, 0], [0, 3.84, 0], [0, 0, 3.47]]}, {"site": "O1", "mean": -2.45, "tensor": [[-2.5, 0, 0], [0, -2.5, 0], [0, 0, -2.35]]}, {"site": "O2", "mean": -2.5, "tensor": [[-2.59, 0, 0], [0, -2.59, 0], [0, 0, -2.3]]}], "infrared_active_frequencies_cm-1": [223, 244, 459, 486], "permittivity_that_each_adds": [7.94, 5.0, 1.71, 0.05], "other_optical_frequencies_cm-1": [141, 248, 482, 503], "highest_polar_longitudinal_frequency_cm-1": 649}, "measured": ["Measured on Y2O3 (Ia-3): electronic permittivity 3.64.", "Measured on Y2O3 (Ia-3): electronic permittivity 3.72 (square of refractive index).", "Measured on Y2O3 (Ia-3): highest zone-centre phonon 592 cm⁻¹ (powder, Raman).", "Measured on Y2O3 (Ia-3): refractive index 1.92 (average index).", "Measured on Y2O3 (Ia-3): refractive index 1.92 (mean index).", "Measured on Y2O3 (Ia-3): static permittivity 15 (approximate value).", "Measured on Y2O3 (cubic, Ia-3): static permittivity 15."], "structure": {"cell": {"a": 3.655, "c": 5.847}, "sites": [["Y", "2d", "1/3", "2/3", 0.2492], ["O", "1a", 0, 0, 0], ["O", "2d", "1/3", "2/3", 0.6467]], "relaxed_in": "r²SCAN", "starting_structure": "a calculated one from the Open Quantum Materials Database"}, "ground_state": {"method": "r²SCAN", "program": "dft", "energy_above_hull_meV_per_atom": 55, "magnetic_order": "none"}, "notes_on_the_results": {"notes": ["Of the 14.7 that the ions add to the mean permittivity, 7.94 comes from the vibration at 223 cm⁻¹ (kinetic energy 89% O and 11% Y), 5.00 from that at 244 cm⁻¹ (80% O and 20% Y) and 1.71 from that at 459 cm⁻¹ (90% O). The polar vibrations' mean frequency, weighted by what each adds and taken over inverse squares, is 242 cm⁻¹.", "The lowest optical vibration's kinetic energy is 95% Y, and the highest one's 95% O.", "The structure's symmetry forbids piezoelectricity.", "The remaining notes are on the crystal's structure and ground state.", "The crystal lies 55 meV per atom above another structure of this formula, a measured one (COD 1513300) in space group Ia-3."]}, "run_times": {"this_property": ["r²SCAN DFPT Γ-point phonons, permittivity and Born charges with their ground state (5 atoms, 196 k-points, 256-point k-mesh for the field's response in a reduced basis): 1.8 min on 4 vCPUs (AMD EPYC)."]}}